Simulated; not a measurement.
{"formula": "TiCoZn2", "space_group": "P2_1/m", "property": "magnetic ground state among collinear orders", "method": {"name": "r²SCAN", "program": "dft", "known_error": "On metals of V to Ni other than oxides and halides in our tests, it told rightly whether a magnet has a net moment or is an antiferromagnet in 82 of 96, made strong magnets' net moments 14% too large on average, and gave moments to 13 of 22 that have no magnetic order. Its competing phases and elements may have used any of our builds. Put on one zero, their energies agreed within 0.13 meV per atom in nine of ten, but about one magnetic run in fifty ended in another state."}, "notes": ["The moments are spins alone, and a site's is that within a sphere whose radius is about 0.4 of its atom's shortest bond.", "r²SCAN puts the magnetic metals Cr, Fe and Co too low in energy beside many of their compounds, so one that has been made can seem unstable, most of all where that element is among its competing phases.", "Plain r²SCAN's moments in the antiferromagnetic metals that we tested were about right where the measured ones are large, but 1 to 2 μB too high where those are about 2 μB or less. Plain r²SCAN also gives moments, small or large, to many metals that have no magnetic order."], "caution": "Some of these results are doubtful; see the notes after them.", "structure": {"cell": {"a": 5.276, "b": 4.18, "c": 5.369, "beta": 114.29}, "sites": [["Ti", "2e", 0.1395, 0.25, 0.3715], ["Co", "2e", 0.6502, 0.25, 0.361], ["Zn", "2e", 0.1945, 0.25, 0.8777], ["Zn", "2e", 0.6623, 0.25, 0.8394]], "relaxed_in": "r²SCAN", "starting_structure": "a calculated one from the Alexandria database"}, "values": {"magnetic_order": "antiferromagnetic", "kind_of_order_is_decided_in_this_method": true, "net_moment_μB_per_formula_unit": 0.0, "site_moments_μB": {"Ti": [0.05, -0.05], "Co": [1.46, -1.46]}, "list_of_orders": [{"order": "the ground state's order (spins opposed in none of the Co–Co pairs at 3.29 Å, all at 3.98 Å, none at 4.14 Å and none at 5.38 Å)", "energy_meV_per_magnetic_atom": -38}, {"order": "spins opposed in half of the Co–Co pairs at 3.29 Å, half at 3.98 Å, half at 4.14 Å and none at 5.38 Å", "energy_meV_per_magnetic_atom": -21}, {"order": "spins opposed in none of the Co–Co pairs at 3.29 Å, all at 3.98 Å, all at 4.14 Å and all at 5.38 Å", "energy_meV_per_magnetic_atom": -5.0}, {"order": "parallel spins", "energy_meV_per_magnetic_atom": 0}, {"order": "spins opposed in all of the Co–Co pairs at 3.29 Å, all at 3.98 Å, all at 4.14 Å and none at 5.38 Å", "energy_meV_per_magnetic_atom": 13.8}]}, "ground_state": {"method": "r²SCAN", "program": "dft", "energy_above_hull_meV_per_atom": 61}, "notes_on_the_results": {"notes": ["By their coarse meshes of k-points, the list's energies can be several meV off.", "Spins are parallel out to 3.33 Å, and opposed in all of the Co–Co pairs at 3.96 Å and in none at 4.10 Å. The spins form (100) layers 1.4 to 3.4 Å apart, two up and two down.", "This is the lowest state found from 13 collinear starts. The list's distances and energies, per Co, are from rougher runs with fewer k-points, on the structure relaxed from parallel spins. With the two compared states relaxed and with the full k-points, this state lies 40 meV per Co below parallel spins. The list leaves out further states, from +11.9 up."]}}